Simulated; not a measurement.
{"series": "A molecule breaks one of a surface atom's bonds (the proton's relay: none; the surface: Si(100)-(2×1), with one Cl on each dimer atom; the site: 1; the bond: to *O (a back bond); the atom's end groups: Cl; the atom's bonds to the solid: 3; the O atoms in its back bonds: 1)", "what_changes": "the etchant", "about": "These values are gathered from the members' own records, and the series may have further members that aren't given here. A pair of members is compared in the methods that have both. The methods disagree on it if two put it in opposite orders, each by more than any stated margin, and it's otherwise too close to tell if one is within that margin. Signs are counted likewise. A percentage is null where the mean size is within the margin. Agreement between methods doesn't show that they're right.", "quantities": [{"quantity": "the reaction energy, in eV", "methods_and_checks": [{"for": ["Cl₂"], "about": "Plane-wave PAW DFT on slabs in VASP 6.6.1, with no zero-point terms. A learned potential proposed the structures, r²SCAN+rVV10 converged them, and any other method is a single point on those. Where 17 saddles from the same search were set against experiments, mostly for small molecules on silicon and metals, r²SCAN+rVV10's energy from the gas was off by 0.38 eV on average (70% of their mean size), and too low in 16. Against seven measured activation energies of eliminations from silanes, halodisilanes and germanes in the gas, r²SCAN+rVV10 with zero-point terms was off by 0.18 eV on average (8%), and missed our mark on the changes between like reactions (0.28 eV off, or about 100% of their mean size). On those molecules ωB97M-V (7%) and CCSD(T) (5%) met our marks. The highest step of one atom's removal didn't predict the measured activation energies of eight whole etches of Si and SiO₂, and missed our mark. Three of those, all by halogens or their atoms, had a stage for which no path to a stable product was found, and the other five were off by 0.8 eV on average (about 80%). These checks, and any counts of repeated searches, are from calculations in our DFT code, another code. The quickest 26 of 28 steps that were searched afresh in both codes had the same sort of outcome, though in one a search found only a part of the path. Their r²SCAN+rVV10 barriers and other energies differed by a mean 0.018 eV (under 2%), and by at most 0.05 eV but for two reaction energies (0.13 and 0.28 eV), whose searches probably found different products. The other 2 weren't compared. RPBE has no dispersion term, so can put a state that dispersion binds, as it does a large adsorbed molecule, far too high. The methods' agreement is therefore also counted without it."}, {"for": ["HCl"], "about": "Plane-wave PAW DFT on slabs in VASP 6.6.1, with no zero-point terms. A learned potential proposed the structures, r²SCAN+rVV10 converged them, and any other method is a single point on those. Where 17 saddles from the same search were set against experiments, mostly for small molecules on silicon and metals, r²SCAN+rVV10's energy from the gas was off by 0.38 eV on average (70% of their mean size), and too low in 16. Against seven measured activation energies of eliminations from silanes, halodisilanes and germanes in the gas, r²SCAN+rVV10 with zero-point terms was off by 0.18 eV on average (8%), and missed our mark on the changes between like reactions (0.28 eV off, or about 100% of their mean size). On those molecules ωB97M-V (7%) and CCSD(T) (5%) met our marks. The highest step of one atom's removal didn't predict the measured activation energies of eight whole etches of Si and SiO₂, and missed our mark. Three of those, all by halogens or their atoms, had a stage for which no path to a stable product was found, and the other five were off by 0.8 eV on average (about 80%). These checks, and any counts of repeated searches, are from calculations in our DFT code, another code. The quickest 26 of 28 steps that were searched afresh in both codes had the same sort of outcome, though in one a search found only a part of the path. Their r²SCAN+rVV10 barriers and other energies differed by a mean 0.018 eV (under 2%), and by at most 0.05 eV but for two reaction energies (0.13 and 0.28 eV), whose searches probably found different products. The other 2 weren't compared. RPBE has no dispersion term, so can put a state that dispersion binds, as it does a large adsorbed molecule, far too high. The methods' agreement is therefore also counted without it. A value “on a cluster” is a hybrid's on the slab, corrected to the named method on a cluster that is cut from it, and so isn't independent of that hybrid's."}], "members": [{"member": "Cl₂", "note": "Its own record lists a doubt. A search for the etchant's first reaction there has a record of its own.", "r²SCAN+rVV10": 1.93, "HSE06-D3(BJ)": 2.05, "rev-vdW-DF2": 1.67, "RPBE": 3.18}, {"member": "HCl", "note": "The bond may stay as a dative one, so this is an addition across it. It's to the lowest product found. The path's own is +1.07 eV in r²SCAN+rVV10.", "r²SCAN+rVV10": 0.96, "HSE06-D3(BJ)": 0.92, "rev-vdW-DF2": 0.82, "RPBE": 1.65}], "agreement": {"margin": 0.03, "all methods but RPBE": {"on_each_member's_sign": {"agree": 2, "disagree": 0}, "on_each_pair's_order": {"agree": 1, "disagree": 0}}, "all methods": {"on_each_member's_sign": {"agree": 2, "disagree": 0}, "on_each_pair's_order": {"agree": 1, "disagree": 0}}, "HSE06-D3(BJ) against r²SCAN+rVV10": {"on_each_member's_sign": {"agree": 2, "disagree": 0}, "on_each_pair's_order": {"agree": 1, "disagree": 0}, "mean_difference": 0.04, "mean_absolute_difference_as_percent_of_the_mean_size": 5.5, "mean_absolute_difference_in_changes_between_members_as_percent_of_their_mean_size": 16.5}, "rev-vdW-DF2 against r²SCAN+rVV10": {"on_each_member's_sign": {"agree": 2, "disagree": 0}, "on_each_pair's_order": {"agree": 1, "disagree": 0}, "mean_difference": -0.2, "mean_absolute_difference_as_percent_of_the_mean_size": 13.8, "mean_absolute_difference_in_changes_between_members_as_percent_of_their_mean_size": 12.4}, "RPBE against r²SCAN+rVV10": {"on_each_member's_sign": {"agree": 2, "disagree": 0}, "on_each_pair's_order": {"agree": 1, "disagree": 0}, "mean_difference": 0.97, "mean_absolute_difference_as_percent_of_the_mean_size": 67.1, "mean_absolute_difference_in_changes_between_members_as_percent_of_their_mean_size": 57.7}}}]}